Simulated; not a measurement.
{"formula": "ZrN", "space_group": "Fm-3m", "property": "the elastic constants, and the bulk, shear and Young's moduli", "method": {"name": "small strains, starting from the crystal as relaxed in LAK", "program": "VASP 6.6.1", "run_in": "LAK", "as_run": ["VASP strained the relaxed crystal, in LAK."], "in_general": "The cell is strained slightly along each independent direction, its atoms are relaxed, and the elastic constants are read from the stresses, in the ground state's own method and magnetic order. The moduli are Hill's means for a dense polycrystal at 0 K. They say how a perfect crystal gives at first, and nothing of when it yields or breaks. Our DFT code, VASP or ABINIT gives the forces and stresses, and our own scripts fit the constants to them. Outside our DFT code they also relax the atoms, and they correct VASP's stress for its cutoff."}, "notes": ["VASP strained the relaxed crystal, in LAK."], "structure": {"cell": {"a": 4.627}, "sites": [["Zr", "4a", 0, 0, 0], ["N", "4b", 0.5, 0.5, 0.5]], "relaxed_in": "LAK", "starting_structure": "a measured one from the Crystallography Open Database"}, "values": {"bulk_modulus_in_GPa": 250, "shear_modulus_in_GPa": 149, "Young's_modulus_in_GPa": 373}, "notes_on_the_results": {"notes": ["Elastic constants in GPa (atoms relaxed under strains of about 2%): C₁₁ = 520, C₁₂ = 114, C₄₄ = 121.", "A polycrystal, by Hill's mean: bulk modulus 250 GPa, shear modulus 149 GPa, Young's modulus 373 GPa, Poisson's ratio 0.25."]}, "run_times": {"this_calculation": ["The learned potential PET-OMat, finite-difference Hessian to precondition DFT's relaxation, 2 runs (2 atoms): 1 s each on 4 vCPUs (Intel Xeon).", "VASP, LAK relaxation in a fixed cell for the elastic constants, 2 runs (2 atoms, 25×25×25 k-mesh, 1 step): 99 s to 3.8 min each on 16 vCPUs (AMD EPYC).", "Together these used 88 vCPU-minutes."]}}